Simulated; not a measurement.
{"material": "amorphous Si₅₃Li₂₉Al₁₈ oxide", "family": "silicate glasses and oxynitrides", "design": {"base": "Si", "second": "Al", "second_percent": 18, "third": "Li", "third_percent": 29, "fourth": null, "fourth_percent": 0, "nitrogen": 0}, "nominal_atomic_percent": {"Al": 7.27, "Li": 11.72, "O": 59.6, "Si": 21.41}, "method": "One cell of this glass, which learned potentials quenched from the melt and DFT then relaxed. One cell's values scatter about the glass's. Springs kept the hot anions from pairing. So fast a quench leaves more disorder than a real glass has, and the composition may really crystallise or unmix. VASP then calculated the cells in r²SCAN+rVV10 at one k-point, without spin. A cell counts as relaxed if no force is over 0.15 eV/Å. A learned potential proposes how the ions follow a strain or a field, and directions in which it slides are pinned. That can leave one cell's modulus a fifth too high. The moduli are Voigt's averages, an upper bound. Neighbours are counted within 1.32 times the cation's usual distance to its three nearest anions, and their means are over the cations. The mean bond length averages each kind of bond's median. The formation energy is from the elements' crystals and molecules, whose runs had their own cutoff and k-meshes, with no correction. The electrons' responses are plain r²SCAN's. The spectrum is of independent electrons on a finer mesh, with the empty bands raised by HSE06's shift. Tauc's line is fitted where α is 30,000 to 200,000 per cm, and no gap is given where it ends well below the cells' lowest transitions. The index is at 633 nm, from ε∞ in a finite field, with that spectrum's dispersion.", "check_against_measurements": {"summary": "Against measurements on dense films and bulk glasses of oxides and oxynitrides, this method's mean error, and its root-mean-square error in a change, were: density 1% low and 5% (45 cases); Young's modulus 18% low and 21% (29 cases); index 1% high and 3% (34 cases); dielectric constant κ 3% low and 37% (76 cases); Tauc gap 13% low and 23% (31 cases, and 1 with no value). Over amorphous materials of all sorts, they were 1% high and 2% for 50 bond lengths, and 1% high and 13% for 53 coordination numbers. No formation energy or thermal conductivity was compared.", "properties": {"density": {"bar": "met", "least_change_taken_as_resolved": "12%"}, "Young's modulus": {"bar": "missed, with an error in a change of 21% (23% among films), against a bar of 11% and 64% for predicting no change", "least_change_taken_as_resolved": "26%"}, "refractive index": {"bar": "missed, with an error in a change of 4.1% among films, against a bar of 3.5% and 19% for predicting no change", "least_change_taken_as_resolved": "7%"}, "dielectric constant κ": {"bar": "missed, with an error in a change of 37% (45% among films), against a bar of 15% and 90% for predicting no change", "least_change_taken_as_resolved": "57%"}, "Tauc gap": {"bar": "missed, with an error in a change of 23%, against a bar of 9% and 39% for predicting no change", "least_change_taken_as_resolved": "26%"}, "mean bond length": {"bar": "missed, with an error in a change of 2.7% among films, against a bar of 2% and 22% for predicting no change", "least_change_taken_as_resolved": "4%"}, "mean coordination number": {"bar": "missed, with an error in a change of 13% (15% among films), against a bar of 10% and 69% for predicting no change", "least_change_taken_as_resolved": "17%"}}}, "atoms_in_the_cell": {"Al": 7, "Li": 11, "O": 58, "Si": 21}, "density_g_per_cm3": 2.417, "youngs_modulus_gpa": 68.057, "mean_coordination": 3.923, "mean_bond_length_angstrom": 1.751, "formation_energy_ev_per_atom": -2.927, "static_dielectric_constant": 5.608, "refractive_index": 1.53, "tauc_gap_ev": 6.825, "bulk_modulus_gpa": 32.848, "shear_modulus_gpa": 29.47, "electronic_dielectric_constant": 2.312, "hse06_gap_between_levels_at_gamma_ev": 6.236, "failures": [], "structure_from_the_learned_potential": {"cubic_cell_side_angstrom": 10.719, "positions_angstrom": {"Al": [[2.449, 10.429, 8.58], [6.047, 1.03, 3.277], [7.844, 7.603, 6.016], [3.382, 3.658, 0.337], [7.313, 5.752, 2.125], [2.564, 7.648, 3.216], [9.467, 1.599, 0.639]], "Li": [[6.234, 9.642, 5.772], [6.522, 4.023, 4.413], [8.789, 9.622, 10.715], [3.34, 2.819, 3.281], [2.917, 5.698, 5.226], [4.998, 9.128, 1.378], [6.682, 3.531, 0.399], [2.675, 8.087, 0.432], [1.441, 2.033, 1.568], [2.002, 2.505, 6.507], [6.081, 8.512, 9.978]], "O": [[9.805, 0.563, 4.212], [0.84, 7.693, 6.766], [7.908, 1.962, 10.595], [4.509, 7.76, 0.244], [2.107, 2.575, 10.457], [3.152, 9.896, 7.075], [1.313, 7.185, 4.351], [4.886, 5.394, 7.379], [7.835, 9.213, 6.77], [10.53, 1.371, 10.032], [8.568, 4.088, 6.367], [6.923, 4.257, 8.475], [5.898, 8.077, 2.689], [9.387, 7.325, 5.268], [3.92, 5.173, 10.404], [6.098, 0.584, 5.045], [0.189, 5.09, 2.437], [0.43, 3.656, 8.72], [7.669, 1.378, 2.825], [4.004, 2.968, 8.408], [2.635, 4.048, 1.94], [4.783, 2.582, 0.158], [1.577, 1.244, 8.174], [2.449, 5.2, 8.298], [2.842, 9.141, 2.249], [5.973, 1.252, 8.915], [8.266, 7.191, 2.03], [3.98, 6.917, 4.05], [7.097, 9.203, 0.697], [6.058, 5.5, 0.973], [3.507, 10.012, 4.469], [9.892, 0.139, 6.829], [3.103, 4.028, 6.086], [1.633, 8.911, 9.112], [0.187, 5.235, 5.74], [5.209, 2.558, 3.907], [6.284, 7.842, 5.212], [6.42, 5.709, 3.689], [8.304, 4.37, 1.788], [4.921, 0.061, 2.392], [9.368, 3.8, 4.028], [8.216, 10.528, 9.016], [3.685, 0.408, 9.595], [7.4, 6.437, 7.189], [3.795, 1.466, 5.963], [0.279, 6.488, 8.948], [6.035, 6.622, 9.396], [6.196, 2.979, 6.261], [10.284, 2.669, 1.744], [2.55, 1.173, 2.757], [10.698, 2.533, 5.861], [8.007, 9.538, 3.263], [8.17, 2.056, 7.886], [1.225, 5.051, 0.029], [1.419, 0.502, 5.49], [2.169, 6.714, 1.786], [9.833, 8.74, 8.477], [9.495, 0.07, 1.518]], "Si": [[10.58, 0.904, 5.585], [1.087, 5.1, 9.145], [0.98, 2.207, 9.339], [3.638, 4.348, 7.556], [5.587, 7.099, 3.969], [5.263, 1.916, 5.437], [1.557, 5.257, 1.592], [2.95, 0.038, 5.772], [9.714, 3.992, 2.458], [5.034, 6.275, 10.701], [9.94, 3.955, 5.523], [3.368, 10.548, 2.896], [7.553, 1.292, 9.178], [4.527, 1.777, 9.472], [6.308, 5.742, 8.08], [7.468, 3.342, 7.257], [0.55, 7.972, 8.332], [7.391, 8.529, 2.115], [8.963, 9.861, 7.698], [0.198, 6.898, 5.478], [8.798, 0.216, 2.978]]}}, "structure_relaxed_by_dft": {"cubic_cell_side_angstrom": 10.699, "positions_angstrom": {"Al": [[2.458, 10.393, 8.569], [6.048, 1.034, 3.278], [7.819, 7.594, 5.997], [3.377, 3.659, 0.334], [7.29, 5.743, 2.12], [2.559, 7.641, 3.191], [9.454, 1.582, 0.642]], "Li": [[6.19, 9.625, 5.804], [6.537, 4.009, 4.407], [8.814, 9.576, 10.687], [3.338, 2.84, 3.288], [2.874, 5.716, 5.208], [4.988, 9.141, 1.353], [6.689, 3.524, 0.429], [2.644, 8.1, 0.421], [1.444, 2.046, 1.567], [2.01, 2.486, 6.484], [6.078, 8.503, 9.952]], "O": [[9.794, 0.55, 4.215], [0.822, 7.697, 6.742], [7.897, 1.956, 10.586], [4.488, 7.762, 0.228], [2.11, 2.574, 10.426], [3.163, 9.859, 7.066], [1.312, 7.181, 4.333], [4.886, 5.387, 7.383], [7.818, 9.194, 6.762], [10.516, 1.348, 10.017], [8.563, 4.087, 6.365], [6.924, 4.249, 8.483], [5.881, 8.062, 2.678], [9.354, 7.307, 5.236], [3.9, 5.169, 10.366], [6.097, 0.588, 5.044], [0.168, 5.095, 2.424], [0.414, 3.63, 8.693], [7.67, 1.384, 2.823], [4.004, 2.96, 8.385], [2.616, 4.045, 1.928], [4.78, 2.585, 0.16], [1.587, 1.226, 8.152], [2.432, 5.176, 8.264], [2.832, 9.138, 2.23], [5.962, 1.252, 8.891], [8.249, 7.176, 2.019], [3.961, 6.902, 4.032], [7.09, 9.202, 0.694], [6.016, 5.492, 0.992], [3.509, 9.986, 4.456], [9.883, 0.131, 6.833], [3.12, 4.02, 6.05], [1.637, 8.876, 9.097], [0.202, 5.23, 5.721], [5.209, 2.564, 3.904], [6.253, 7.834, 5.21], [6.415, 5.703, 3.692], [8.272, 4.354, 1.78], [4.919, 0.075, 2.386], [9.35, 3.788, 4.023], [8.196, 10.502, 9.012], [3.684, 0.398, 9.59], [7.395, 6.425, 7.174], [3.791, 1.457, 5.96], [0.258, 6.459, 8.907], [6.039, 6.612, 9.395], [6.191, 2.981, 6.264], [10.268, 2.663, 1.738], [2.544, 1.186, 2.765], [10.685, 2.527, 5.854], [7.983, 9.52, 3.268], [8.166, 2.046, 7.876], [1.201, 5.034, 0.02], [1.425, 0.488, 5.483], [2.156, 6.71, 1.768], [9.812, 8.722, 8.485], [9.492, 0.057, 1.524]], "Si": [[10.568, 0.895, 5.587], [1.071, 5.076, 9.115], [0.98, 2.189, 9.314], [3.638, 4.339, 7.531], [5.568, 7.088, 3.961], [5.257, 1.922, 5.437], [1.539, 5.255, 1.579], [2.955, 0.026, 5.765], [9.686, 3.982, 2.451], [5.012, 6.271, 10.682], [9.929, 3.948, 5.516], [3.365, 10.538, 2.888], [7.54, 1.286, 9.168], [4.518, 1.775, 9.456], [6.311, 5.734, 8.078], [7.466, 3.34, 7.257], [0.543, 7.948, 8.317], [7.374, 8.517, 2.11], [8.944, 9.838, 7.695], [0.189, 6.893, 5.453], [8.787, 0.208, 2.982]]}}, "run_times": ["melt and quench on the learned potential PET-MAD-S 1.6 (with VASP's single points, to correct its pressure), 6 runs (97 to 103 atoms): 4,371 to 7,647 s each on 4 vCPUs (AMD EPYC).", "r²SCAN+rVV10 relaxation in VASP, 6 runs (97 to 103 atoms): 180 to 737 s each on 16 vCPUs (AMD EPYC, Intel Xeon).", "r²SCAN response to a field in VASP, 4 runs (97 to 103 atoms): 636 to 866 s each on 16 vCPUs (AMD EPYC, Intel Xeon).", "r²SCAN+rVV10 force constants in VASP, 4 runs (97 to 103 atoms): 374 to 464 s each on 16 vCPUs (AMD EPYC, Intel Xeon).", "r²SCAN+rVV10 elastic constants in VASP, 6 runs (97 to 103 atoms): 523 to 1,084 s each on 16 vCPUs (AMD EPYC, Intel Xeon).", "HSE06 levels in VASP, 4 runs (97 to 103 atoms): 87 to 138 s each on 16 vCPUs (AMD EPYC, Intel Xeon).", "r²SCAN optical spectrum in VASP, 4 runs (97 to 103 atoms): 236 to 906 s each on 16 vCPUs (AMD EPYC, Intel Xeon).", "r²SCAN response to a field in VASP (again, by damped steps, as the Born charges had missed their sum rule) (103 atoms): 1,334 s on 16 vCPUs (AMD EPYC)."]}